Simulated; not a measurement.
{"formula": "Ba2Au4InGe3", "space_group": "P-4m2", "property": "optical response and colour of a metal", "method": {"name": "r²SCAN", "program": "dft", "known_error": "In our tests on 21 metals, its reflectance near 633 nm missed the measured one by 4 percentage points in the median, but by 19 to 28 in copper, TiN and AuAl₂, and in an earlier test by 38 in VN."}, "notes": ["The spectrum is that of independent particles, without local fields or spin–orbit coupling. The free electrons' damping isn't calculated, but taken as 0.1 eV. The transitions between bands are smeared by 0.1 eV, and their lifetimes, which would smooth peaks and dips, are left out.", "A reflectance is a flat surface's at normal incidence, and the colour is that of its mirror reflection in daylight. They and ε are means over polarisations. The film is free-standing and has that mean ε, and the sunlight is AM1.5G. The sphere is far smaller than the wavelength, and a value for a range is a mean over photon energy.", "r²SCAN puts the filled d bands of Au too high, so any transitions from them begin too low, in a true metal by some tenths of an eV.", "The lowest plasmon is taken as the first energy at which ε₁ rises through zero with an ε₂ under 2, or under 5 if that zero is sharp. The strongest peak of energy loss can lie far higher. Over 8 eV ε₁ often grazes zero, so the plasmon can be many eV wide, and another zero could have counted. Its energy hasn't been tested against measurement."], "values": {"unscreened_plasma_energy_of_free_electrons_eV": 4.59, "least_unscreened_plasma_energy_over_polarisations_eV": 3.78, "polarisation_of_plasmon_and_onset": "across c", "lowest_plasmon_eV": 11.61, "interband_onset_eV": null, "reflectance_percent": {"450 nm": 49, "550 nm": 51, "633 nm": 53, "650 nm": 54}, "permittivity_at_633_nm": {"ε1": -3.1, "ε2": 14}, "interband_ε2": {"0.5 eV": 61, "0.75 eV": 35, "1 eV": 26, "1.25 eV": 19, "1.5 eV": 21, "2 eV": 14, "3 eV": 11, "5 eV": 6.7}, "plasmonic_quality_−ε1/ε2_at_633_nm": 0.22, "colour_CIELAB": {"L*": 76, "a*": 1, "b*": 2, "C*": 2}, "sunlight_absorbed_by_an_opaque_piece_percent": 40, "daylight_through_a_10_nm_film_percent": 32, "width_of_hyperbolic_range_eV": 0.0, "absorption_of_a_small_sphere_in_water_um2_per_um3": {"400 to 700 nm": 21, "700 to 1350 nm": 6.6}, "mean_interband_ε2_from_800_to_2500_nm": 29}, "structure": {"cell": {"a": 4.647, "c": 10.907}, "sites": [["Ba", "2g", 0, 0.5, 0.2402], ["Au", "1a", 0, 0, 0], ["Au", "1b", 0.5, 0.5, 0], ["Au", "2g", 0, 0.5, 0.6381], ["In", "1c", 0.5, 0.5, 0.5], ["Ge", "1d", 0, 0, 0.5], ["Ge", "2g", 0, 0.5, 0.8775]], "relaxed_in": "r²SCAN", "starting_structure": "a calculated one from the Alexandria database"}, "ground_state": {"method": "r²SCAN", "program": "dft", "energy_above_hull_meV_per_atom": 14, "magnetic_order": "none"}, "notes_on_the_results": {"notes": ["The free electrons' plasma energy is 4.59 eV (5.0 across c and 3.8 along c). The plasmon is given for light polarised across c, where the crystal conducts best. That polarisation's ε₁ first rises through zero at 4.51 eV, but with an ε₂ of 5.4 that is too damped to count as a plasmon. The lowest zero that is sharp, or has little loss, is the plasmon at 11.61 eV.", "For light polarised across c, the ε₂ of the transitions between bands is already over 1 at 0.3 eV, the lowest energy that is looked at, so no onset is given. A clear window, in which it stays under 1 just above the plasmon, is looked for only where the plasmon lies under 5 eV.", "At 633 nm, depending on the polarisation, it reflects 55% across c and 48% along c, a contrast of 8 points by the unrounded values.", "The absorption of a small sphere of it in water has no strong, clear peak between 0.5 and 5 eV, but rises to 61 μm² per μm³ by 5 eV. The sphere's plasmon needs ε₁ near −3.5 and a small ε₂.", "From 3.60 eV to 4.51 eV, ε₁ is negative for one polarisation and positive for another, and that is the widest of several such stretches. But to count as hyperbolic it has to be larger in size than ε₂ in both, and no such range is 0.05 eV wide. Within that stretch it comes nearest at 4.07 eV, where ε is −1.5 + 5.5i across c and 2.0 + 7.4i along c."]}, "run_times": {"this_property": ["r²SCAN single point with independent-particle optics (10 atoms, 256 k-points, 128-point k-mesh for the optics, 154 bands, k·p interpolation between the k-points): 2.1 min on 4 vCPUs (AMD EPYC)."]}}